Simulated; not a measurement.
{"formula": "Ni6(P3O10)(P2O7)2", "space_group": "P2_1/m", "property": "Bader charges", "method": {"name": "r²SCAN+U (U = 2.4 eV on Ni), with Bader's analysis of the density", "program": "our DFT code", "known_error": "In our tests on over 100 crystals, our DFT code's and VASP's mean charges of an element differed by 0.01 e in the median, and by about 0.3 e at most, in perchlorates, where our DFT code's match a calculation with all the electrons."}, "notes": ["Sites are numbered by element in the order of the structure's list, and are given only where an element's atoms differ by 0.05 e or more.", "A Bader charge is not an oxidation state: in a salt it's usually smaller, and in an alloy it also counts how the atoms share the space.", "Our own script averages the atoms' charges, and gives any maximum of the density on a bond between two like atoms of a non-metal or metalloid to those atoms.", "Electrons between the atoms, as in an electride, count as an atom's unless the density has a maximum there.", "The remaining notes are on the crystal's structure and ground state.", "r²SCAN+U can choose the wrong magnetic order, or give one to a crystal that really has none."], "caution": "The crystal's structure or ground state is in some doubt; see the notes after the results.", "values": {"mean_charges_e": {"Ni": 1.48, "P": 3.89, "O": -1.5}, "charges_of_unlike_sites_e": {"O1": -1.5, "O2": -1.5, "O3": -1.47, "O4": -1.47, "O5": -1.48, "O6": -1.47, "O7": -1.5, "O8": -1.49, "O9": -1.44, "O10": -1.48, "O11": -1.62, "O12": -1.51, "O13": -1.61}, "mean_basin_volumes_Å3": {"Ni": 9.3, "P": 2.8, "O": 13.8}}, "structure": {"cell": {"a": 5.225, "b": 26.331, "c": 6.305, "beta": 107.32}, "sites": [["Ni", "4f", 0.154, 0.1861, 0.2693], ["Ni", "4f", 0.2335, 0.0545, 0.6937], ["Ni", "4f", 0.1704, 0.5996, 0.092], ["P", "2e", 0.5879, 0.25, 0.1018], ["P", "4f", 0.2821, 0.1697, 0.8019], ["P", "4f", 0.3159, 0.0257, 0.2049], ["P", "4f", 0.2909, 0.6073, 0.6304], ["O", "2e", 0.3978, 0.25, 0.241], ["O", "2e", 0.8854, 0.25, 0.2092], ["O", "4f", 0.0899, 0.1651, 0.9431], ["O", "4f", 0.1582, 0.1938, 0.5817], ["O", "4f", 0.1471, 0.05, 0.9866], ["O", "4f", 0.1137, 0.5941, 0.3946], ["O", "4f", 0.1867, 0.0314, 0.3872], ["O", "4f", 0.1199, 0.6243, 0.776], ["O", "4f", 0.4312, 0.1197, 0.7923], ["O", "4f", 0.394, 0.5288, 0.1689], ["O", "4f", 0.3994, 0.5528, 0.7307], ["O", "4f", 0.4811, 0.1412, 0.3667], ["O", "4f", 0.5313, 0.2031, 0.9417]], "relaxed_in": "r²SCAN+U (U = 2.4 eV on Ni)", "starting_structure": "a calculated one from the Materials Project"}, "ground_state": {"method": "r²SCAN+U", "program": "our DFT code", "energy_above_hull_meV_per_atom": 29, "magnetic_order": "ferromagnetic", "kind_of_order_is_decided_in_this_method": false}, "notes_on_the_results": {"notes": ["The basins leave out 2% of the cell, where the density is under 0.001 electrons per bohr³.", "The remaining notes are on the crystal's structure and ground state.", "The magnetic order is undecided, since the lowest states are too close to rank with confidence.", "The ground state's Fermi level lies about 0.2 eV below a gap of about 3.4 eV, with 2 holes between them for every 74 atoms. A functional without exact exchange, or a high symmetry, can spread out a carrier that the real crystal traps.", "The crystal comes out as a metal with its U, which suits insulators: a U favours moments, and an order of charges or orbitals that would open a gap can be missed."]}, "run_times": {"this_property": ["Our DFT code, r²SCAN+U single point with Bader charges, with its SCF unconverged (74 atoms, 144 k-points, spin-polarised): 22 min on 32 vCPUs (Intel Xeon).", "Our DFT code, r²SCAN+U single point with Bader charges, out of memory (74 atoms, 144 k-points, spin-polarised): 14 s on 32 vCPUs (Intel Xeon).", "Our DFT code, r²SCAN+U single point with Bader charges (74 atoms, 144 k-points, spin-polarised): 13 min on 32 vCPUs (Intel Xeon).", "Together these used 19 vCPU-hours."]}}